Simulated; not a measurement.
{"formula": "Co2TiSn", "space_group": "P6_3/mmc", "property": "magnetocrystalline anisotropy and orbital moments", "method": {"name": "r²SCAN with spin–orbit coupling, in the projected form, by second variation, summed by tetrahedra", "program": "dft", "known_error": "On 20 ferromagnetic metals in our tests, given their measured structures and orders, it had the measured easy direction for 16 and the anisotropy constant within a factor of two for 10, but another order can reverse its sign. r²SCAN has no unique form for spins that can tilt. On 60 random magnets with small cells, in the DFT code but with smearing, older PAW data and coarser k-meshes, the spin–orbit part in its multicollinear form, which we trust less, differed from the projected form's by a median of 21%, and had the other sign for 6. In the projected form, second variation came within 10% of self-consistent runs for 56 of the 58 of those that had both."}, "notes": ["The anisotropy is for 0 K, and includes the dipolar energy. We haven't tested the orbital moments against measurements.", "The remaining notes are on the crystal's structure and ground state.", "r²SCAN puts the magnetic metals Cr, Fe and Co too low in energy beside many of their compounds, so one that has been made can seem unstable, most of all where that element is among its competing phases.", "r²SCAN can give a metal moments that are too large, or that the real one lacks, and can choose the wrong order."], "values": {"anisotropy_constant_MJ_per_m3": -0.39, "anisotropy_energy_meV_per_magnetic_atom": -0.071, "easy_plane_at_right_angles_to": "c", "direction_is_clear_of_the_k_point_error": true, "field_that_turns_it_out_of_the_plane_T": 2.5, "spin_magnetisation_T": 0.4, "orbital_moments_μB": {"spins along c": {"Co": 0.033, "Ti": -0.016}, "spins along a": {"Co": 0.045, "Ti": -0.003}}}, "measured": ["Measured on Co2TiSn (full Heusler, Fm-3m): saturation moment per atom 0.49 μB.", "Measured on TiCo2Sn (Fm-3m): saturation moment per atom 0.48 μB."], "structure": {"cell": {"a": 4.224, "c": 7.495}, "sites": [["Co", "4f", "1/3", "2/3", 0.5991], ["Ti", "2a", 0, 0, 0], ["Sn", "2c", "1/3", "2/3", 0.25]], "relaxed_in": "r²SCAN", "starting_structure": "a calculated one from the Open Quantum Materials Database"}, "ground_state": {"method": "r²SCAN", "program": "dft", "energy_above_hull_meV_per_atom": 128, "magnetic_order": "ferromagnetic"}, "notes_on_the_results": {"notes": ["Spin–orbit coupling is added to the collinear state by second variation. In r²SCAN the spin moments within atomic spheres are Co 1.22, Ti −0.24 μB.", "The spins lie in the plane at right angles to c. Along c they cost 0.071 meV per magnetic atom more, so K = −0.394 MJ/m³, to within about 0.011 from the k-points and how they are summed.", "In meV per magnetic atom, the energy along a less that along c is made of −0.081 from spin–orbit coupling in second variation with smearing, −0.001 from removing the smearing and +0.010 from the dipolar fields between the atoms (without a sample's shape). Half the change in each element's spin–orbit energy is Co −0.080, Ti +0.005, Sn −0.004. That splits what two elements cause together equally between them, and would add up to the first part if second order were exact.", "Orbital moments are means over a site's atoms, projected on orthogonalised (Löwdin) atomic orbitals, in second variation, and positive where parallel to the atom's spin.", "As a magnet it has no easy axis, and so no magnetic hardness.", "The dipolar part is summed over the spin density of the run without spin–orbit coupling. It leaves out each atom's field on itself, taking an atom to be all the points that lie nearest to it.", "In its projected form, r²SCAN sees the spin density only along the direction that is being tested, so a tilt of the spins away from that direction has no exchange field.", "The finest k-mesh has 3,240 points. The directions' energies are summed on it by tetrahedra, which have no smearing but converge more slowly with the k-mesh. The density, the spin and orbital moments and the elements' shares have a Gaussian smearing of 0.1 eV. The PAW data and the cutoff, of 561 eV, are the defaults of the DFT code.", "The remaining notes are on the crystal's structure and ground state.", "The crystal lies 128 meV per atom above another structure of this formula, a measured one (COD 1525529) in space group Fm-3m."]}, "run_times": {"this_property": ["r²SCAN single point (8 atoms, 405 k-points, spin-polarised): 27 s on 4 vCPUs (Intel Xeon).", "NumPy and SciPy, dipolar sum over the spin density: 6 s on 4 vCPUs (Intel Xeon).", "r²SCAN single point with force-theorem magnetic anisotropy, continued from the converged state (8 atoms, 405 k-points, 3,240-point k-mesh for the non-self-consistent bands, spin-polarised): 3.8 min on 4 vCPUs (Intel Xeon).", "Together these used 17 vCPU-minutes."]}}